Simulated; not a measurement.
{"formula": "Pa2SCl8", "space_group": "C2/m", "property": "one free layer's structure and bands, and the energy to peel it off the crystal", "method": {"name": "r²SCAN+rVV10, with HSE06 for the gap that is marked so", "program": "dft", "known_error": "In our tests its exfoliation energies lay within the wide scatter of measurements for three crystals and 35% under the one measurement for a fourth, the gaps of 11 monolayers were on average a fifth narrower than tunnelling spectra give on a substrate (which itself narrows them), and the ionisation energies of three dichalcogenides were within 0.15 eV of the usual values on a substrate, so that with the narrow gaps their affinities came out 0.4 to 0.6 eV too large, while wide-gap BN's ionisation energy was 1.5 eV too small. Those tests were all without HSE06."}, "notes": ["Here k is in the reciprocal vectors of the layer's cell.", "The layer's other figures leave out spin–orbit coupling.", "The shortest contact between the crystal's layers is Cl–Cl.", "The layer was relaxed with about 14 Å of vacuum between its images, keeping its symmetry, and wasn't tested for distortions or unstable vibrations. Its cell is converged to about 0.3% by its stress, with any steps made between relaxations in fixed cells.", "The space group and the ground state are the bulk crystal's, as are the sizes of the errors in the later notes, though their warnings about the method hold for the layer too.", "The remaining notes are on the crystal's structure and ground state.", "Few compounds of Pa have been made, so a missing competing phase is likelier than usual.", "Where empty 5f levels set the gap, that in r²SCAN+rVV10 can be far narrower than a hybrid functional's, and we haven't tested it against measurement.", "With spin–orbit coupling a gap in r²SCAN+rVV10 is usually too narrow, so it needn't be nearer the real one than the gap without."], "caution": "Some of these results are doubtful; see the notes after them.", "structure": {"free_layer": {"layer_group_in_its_standard_setting": "cmmm", "cell": {"a": 7.919, "b": 7.919, "gamma": 115.68}, "columns": ["element", "x", "y", "height_Å"], "atoms": [["Pa", 0.1916, 0.8084, 0.0], ["Pa", 0.8084, 0.1916, 0.0], ["S", 0.0, 0.0, 0.0], ["Cl", 0.1994, 0.8006, -2.484], ["Cl", 0.8006, 0.1994, -2.484], ["Cl", 0.1752, 0.4521, 0.0], ["Cl", 0.4521, 0.1751, 0.0], ["Cl", 0.5479, 0.8248, 0.0], ["Cl", 0.8248, 0.5479, 0.0], ["Cl", 0.1994, 0.8006, 2.484], ["Cl", 0.8006, 0.1994, 2.484]], "relaxed_in": "r²SCAN+rVV10"}, "bulk_crystal": {"cell": {"a": 13.462, "b": 8.405, "c": 7.291, "beta": 113.3}, "sites": [["Pa", "4i", 0.1931, 0, 0.0058], ["S", "2a", 0, 0, 0], ["Cl", "4i", 0.1286, 0, 0.6372], ["Cl", "4i", 0.2903, 0, 0.3761], ["Cl", "8j", 0.139, 0.313, 0.003]], "relaxed_in": "r²SCAN+rVV10", "starting_structure": "a calculated one from the Alexandria database"}}, "values": {"exfoliation_energy_meV_per_Å2": 5.1, "exfoliation_energy_meV_per_atom": 26, "exfoliation_energy_from_a_better_stacking_meV_per_Å2": 8.5, "layer_band_gap_eV": 1.87, "layer_gap_is_direct": null, "layer_least_direct_gap_eV": 1.92, "layer_least_direct_gap_at": "Γ", "layer_band_gap_hse06_eV": 2.72, "layer_band_gap_with_spin_orbit_eV": 1.63, "layer_ionisation_energy_eV": 7.44, "layer_electron_affinity_eV": 5.57, "layer_magnetic_order": "none", "layer_thickness_between_outermost_nuclei_Å": 4.97, "layer_strain_when_freed_percent": {"least": -0.4, "greatest": 0.3}, "layer_spacing_in_the_crystal_Å": 6.7, "shortest_contact_between_layers_Å": 3.24}, "ground_state": {"method": "r²SCAN+rVV10", "program": "dft", "energy_above_hull_meV_per_atom": 58, "magnetic_order": "none"}, "notes_on_the_results": {"notes": ["By an estimate from runs of rigid layers, the crystal would gain 3.4 meV/Å² by sliding its layers to another stacking.", "The layer's gap comes out indirect, with its valence top at k = (0.5, 0) and its conduction bottom at k = (0.5, −0.5), but by under 0.1 eV, too little for the method to settle.", "In HSE06, by the DFT code, at the same positions and without spin–orbit coupling, the layer's gap is 2.72 eV, direct or nearly so. The crystal's gap in HSE06 is 2.66 eV.", "In the DFT code's r²SCAN+rVV10, the layer's gap is 1.63 eV with spin–orbit coupling and 1.87 eV without.", "The remaining notes are on the crystal's structure and ground state.", "The crystal's relaxation moved far from the starting structure."]}, "run_times": {"this_property": ["r²SCAN+rVV10 single point, 75 runs (11 atoms): from 15 s to 35 s (both of those: 36 k-points) on 4 vCPUs (Intel Xeon), summing to 28 min.", "r²SCAN+rVV10 relaxation in a fixed cell, 4 runs (11 atoms, 9 k-points, cell with vacuum): from 9 s (4 steps) to 11 s (5 steps) on 16 vCPUs, summing to 39 s.", "r²SCAN+rVV10 single point with band energies, 4 runs (11 atoms, 9 k-points, cell with vacuum): from 7 s to 16 s (both of those: bands at 33 k-points) on 16 vCPUs, summing to 40 s.", "HSE06 single point with band energies (11 atoms, 9 k-points, bands at 4 k-points, cell with vacuum): 1.9 min on 32 vCPUs (Intel Xeon).", "HSE06 single point with band energies (11 atoms, 30 k-points, bands at 7 k-points): 3.2 min on 16 vCPUs (Intel Xeon).", "r²SCAN+rVV10+SOC single point with band energies, 2 runs (11 atoms, 9 k-points, cell with vacuum): 8 s (bands at 10 k-points) and 19 s (with a search for the band edges over many further k-points) on 16 vCPUs.", "Together these used 4.2 vCPU-hours."]}}